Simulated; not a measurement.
{"formula": "Ni2FeTaO6", "space_group": "R3", "property": "refractive index and optical absorption", "method": {"name": "r²SCAN+U by independent particles, moved to HSE06's gap, without excitons, local fields, phonons or spin–orbit coupling", "program": "dft", "known_error": "We have no test on magnets, and in our tests on 54 other crystals with direct gaps over 1.2 eV, it missed the refractive index measured below the gap by 3% on average."}, "notes": ["In a magnet one shift for all transitions is crude, and those within an ion's own shell, which colour many such crystals, are missing.", "The onsets share the error of HSE06's gap. In our tests on 44 magnetic insulators of 3d metals, HSE06 missed the measured gap, mostly an edge of absorption, by 0.7 eV on average, and was usually too wide.", "The remaining notes are on the crystal's structure and ground state.", "In our tests on oxides, the gap in r²SCAN with a U missed measured ones by 0.5 eV on average, and was about as often too wide as too narrow.", "r²SCAN+U can choose the wrong magnetic order, or give one to a crystal that really has none."], "values": {"refractive_index_at_long_wavelengths": 2.2, "electronic_permittivity": 4.84, "refractive_index_at_589_nm": 2.28, "refractive_index_at_589_nm_by_polarisation": {"across c": 2.3, "along c": 2.24}, "birefringence_at_long_wavelengths": 0.05, "birefringence_at_589_nm": 0.055, "abbe_number": 19, "onset_of_direct_absorption_at_1_per_μm_eV": 3.62, "onset_above_band_gap_eV": 0.0, "onset_of_direct_absorption_at_10_per_μm_eV": 3.77, "direct_absorption_at_589_nm_per_μm": 0, "efficiency_of_an_ideal_solar_cell_0.5_μm_thick_by_direct_absorption_percent": 0.8}, "structure": {"cell": {"a": 5.096, "c": 13.963}, "sites": [["Ni", "3a", 0, 0, 0], ["Ni", "3a", 0, 0, 0.4995], ["Fe", "3a", 0, 0, 0.7064], ["Ta", "3a", 0, 0, 0.2026], ["O", "9b", 0.032, 0.347, 0.2675], ["O", "9b", 0.0367, 0.6797, 0.769]], "relaxed_in": "r²SCAN+U (U = 2.4 eV on Ni and 2.5 eV on Fe)", "starting_structure": "a calculated one from the Alexandria database"}, "ground_state": {"method": "r²SCAN+U", "program": "dft", "energy_above_hull_meV_per_atom": 32, "magnetic_order": "antiferromagnetic"}, "notes_on_the_results": {"notes": ["Every transition is moved up by 1.00 eV, which makes the least direct gap 3.62 eV, as in HSE06. That is also its band gap.", "The transition across r²SCAN+U's least direct gap is weak: its Kane energy 2|p|²/m is 0.03 eV, as a mean over polarisations (0.01 across c and 0.08 along c). That is summed over the 2 transitions within about 0.03 eV of the lowest. No transition at that point up to 3.0 eV higher has a mean Kane energy of 1 eV.", "Up to 11 eV, the mean ε₂, smoothed, has peaks of 1.9 at 4.0 eV and 5.8 at 6.3 eV."]}, "run_times": {"this_property": ["HSE06 single point with band energies (20 atoms, 32 k-points, bands at 3 k-points, spin-polarised): 76 s on 16 vCPUs (AMD EPYC).", "r²SCAN+U single point with independent-particle optics, 2 runs (20 atoms, 242 k-points, spin-polarised): 58 s (1 k-point for the optics, 69 empty bands) and 30 min (91 empty bands) on 16 vCPUs (AMD EPYC).", "Together these used 8.6 vCPU-hours."]}}